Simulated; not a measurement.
{"formula": "Ag7Zn4Al", "space_group": "C2/m", "property": "optical response and colour of a metal", "method": {"name": "r²SCAN", "program": "dft", "known_error": "In our tests on 21 metals, its reflectance near 633 nm missed the measured one by 4 percentage points in the median, but by 19 to 28 in copper, TiN and AuAl₂, and in an earlier test by 38 in VN."}, "notes": ["The spectrum is that of independent particles, without local fields or spin–orbit coupling. The free electrons' damping isn't calculated, but taken as 0.1 eV. The transitions between bands are smeared by 0.1 eV, and their lifetimes, which would smooth peaks and dips, are left out.", "A reflectance is a flat surface's at normal incidence, and the colour is that of its mirror reflection in daylight. They and ε are means over polarisations. The film is free-standing and has that mean ε, and the sunlight is AM1.5G. The sphere is far smaller than the wavelength, and a value for a range is a mean over photon energy.", "r²SCAN puts the filled d bands of Ag too high, so any transitions from them begin too low, in a true metal by some tenths of an eV.", "The lowest plasmon is taken as the first energy at which ε₁ rises through zero with an ε₂ under 2, or under 5 if that zero is sharp."], "structure": {"cell": {"a": 8.356, "b": 4.182, "c": 11.106, "beta": 99.74}, "sites": [["Ag", "2a", 0, 0, 0], ["Ag", "4i", 0.0046, 0, 0.2592], ["Ag", "4i", 0.3283, 0, 0.5808], ["Ag", "4i", 0.3279, 0, 0.8435], ["Zn", "4i", 0.3373, 0, 0.3307], ["Zn", "4i", 0.3395, 0, 0.0896], ["Al", "2c", 0, 0, 0.5]], "relaxed_in": "r²SCAN", "starting_structure": "a calculated one from the Alexandria database"}, "values": {"unscreened_plasma_energy_of_free_electrons_eV": 8.38, "least_unscreened_plasma_energy_over_polarisations_eV": 7.91, "polarisation_of_plasmon_and_onset": "none, as they are those of the mean ε", "lowest_plasmon_eV": null, "interband_onset_eV": null, "reflectance_percent": {"450 nm": 62, "550 nm": 67, "633 nm": 73, "650 nm": 75}, "permittivity_at_633_nm": {"ε1": -13, "ε2": 9.9}, "interband_ε2": {"0.5 eV": 39, "0.75 eV": 23, "1 eV": 10, "1.25 eV": 6.4, "1.5 eV": 5.7, "2 eV": 9.2, "3 eV": 9.3, "5 eV": 3.3}, "plasmonic_quality_−ε1/ε2_at_633_nm": 1.3, "colour_CIELAB": {"L*": 86, "a*": 3, "b*": 5, "C*": 5}, "sunlight_absorbed_by_an_opaque_piece_percent": 19, "daylight_through_a_10_nm_film_percent": 33, "width_of_hyperbolic_range_eV": 0.0, "absorption_of_a_small_sphere_in_water_um2_per_um3": {"400 to 700 nm": 20, "700 to 1350 nm": 1.6}, "mean_interband_ε2_from_800_to_2500_nm": 15}, "ground_state": {"method": "r²SCAN", "program": "dft", "energy_above_hull_meV_per_atom": 30, "magnetic_order": "none"}, "notes_on_the_results": {"notes": ["The free electrons' plasma energy is 8.38 eV (8.6 at 8° from a, 8.5 along b and 7.9 nearly perpendicular to the ab plane). The mean ε₁ first rises through zero at 8.94 eV, but with an ε₂ of 2.1 that is too damped to count as a plasmon. With such a loss a zero counts only if its width is under a fifth of its energy, and this one's width is more than that energy. The mean ε has no plasmon up to 22 eV.", "Up to 8 eV, the mean ε₂ of the transitions between bands has a local peak of 10 at 2.4 eV. It is already over 1 at 0.3 eV, the lowest energy that is looked at, so no onset is given.", "At 633 nm, depending on the polarisation, the reflectance runs from 70 to 76%, a contrast of 6 points.", "The absorption of a small sphere of it in water has no strong, clear peak between 0.5 and 5 eV, but rises to 143 μm² per μm³ by 5 eV. The sphere's plasmon needs ε₁ near −3.5 and a small ε₂."]}, "run_times": {"this_property": ["r²SCAN single point with independent-particle optics (12 atoms, 363 k-points, 153 bands, k·p interpolation between the k-points): 60 s on 16 vCPUs (AMD EPYC)."]}}